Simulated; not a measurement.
{"title": "On LaF₃(0001), SiCl₃(CH₃) hands one Cl to one La atom, and leaves with one of the surface's halogen atoms", "sort": "barrier of a ligand exchange", "process": "A model of a step in thermal atomic layer etching. Materials and reagents are varied systematically, so this pair needn't be a known or workable etch.", "equation": "F* + SiCl₃(CH₃) → Cl* + SiFCl₂(CH₃)", "notation": "A star marks what is bound to the surface. Each gas is the one written molecule, though some would condense or form dimers, as those of Al and Ga do strongly.", "surface": "LaF₃(0001). The reacting atom is one of the top La atoms, chosen for its low coordination. It starts with 9 F as neighbours, of which no F is terminal. Only paths that hand the ligand to that atom were searched.", "series": [{"series": "On fluorides and fluorinated surfaces, SiCl₃(CH₃) hands one Cl to a metal atom, and leaves with one of the surface's halogen atoms", "what_changes": "the surface", "here": "LaF₃(0001)"}, {"series": "On LaF₃(0001), a reagent hands one Cl to one La atom, and leaves with one of the surface's halogen atoms", "what_changes": "the reagent", "here": "SiCl₃(CH₃)"}, {"series": "On LaF₃(0001), a compound of Si hands one Cl to one La atom, and leaves with one of the surface's halogen atoms", "what_changes": "the ligands that stay", "here": "SiCl₃(CH₃)"}], "method": {"slab": "The slab was cut from the crystal, at r²SCAN+rVV10's lattice, as a stoichiometric and nonpolar one whose ending the learned potential PET-MAD chose. Both its sides were relaxed in r²SCAN+rVV10 before its lowest atoms were held. For this record DFT relaxed all but the 24 held atoms of the slab's 108 (La₂₇F₈₁), in a periodic cell of 12.39 by 12.39 Å at 60° (1.33 nm²) that is 27.5 Å high.", "dft": "Plane-wave PAW DFT, with a cutoff of 570 eV (around which the plane waves fade out), the Γ point alone, Gaussian smearing of 0.02 eV and a dipole correction. Each gas is one molecule in a box, at the same cutoff. Structures were converged on r²SCAN+rVV10's own forces, to 0.03 eV/Å unless a doubt says otherwise, by our optimiser, in which a learned potential only chooses the next point. Each energy is then a single point with a search for lower electronic states, magnetic ones included. The values in HSE06-D3(BJ), rev-vdW-DF2, RPBE and ωB97M-V are such single points on r²SCAN+rVV10's structures, and not those methods' own minima or saddles. RPBE has no dispersion term, so can put a state that dispersion binds, as it does a large adsorbed molecule, far too high.", "search": "Paths were searched with the potential PET-MAD (PET-MAD-S 1.6, learned from r²SCAN without spin), with D3(BJ) added. From 48 choices of reacting atoms it relaxed 201 poses with the bonds half made, tried to climb from 40 of them to saddles, and drove the bonds from 20 other starts, and found 26 paths, repeats included. The choices were of these sorts: Si goes to a bridging F of the same La atom; Si goes to a bridging F that isn't bonded to that La atom. 7 of the lowest paths were then tried in DFT. The record gives one that runs downhill from the gas if there is one, and otherwise the lowest, preferring those without side reactions. Each saddle has a negative curvature in DFT, and was followed down on both sides. A lower path, or another reaction altogether, may exist. Any barrier between the gas and the path's start wasn't searched for in DFT. Where a path's products lie above its saddle, it was ranked mostly by their energy in the potential. The potential also searched for deeper bound states, from about 30 starts in which the ligand had already passed. In r²SCAN+rVV10, none had a rise to the products over 0.1 eV above the path's largest.", "zero_point_terms": "They are harmonic, from the vibrations of 11 atoms at and around the reacting bonds, with all the others held.", "warnings": "The optimiser's points go through the program's interface for dynamics, which can warn of a trajectory's energy whenever the search jumps to an unrelated structure. A real change of electronic state at a given structure shows against its single point, and is then listed as a doubt."}, "known_errors": ["This sort missed our check against the temperatures at which chlorosilanes begin to exchange Cl for F on fluoride powders, which tests only an order. Over 14 cases, the path's highest point over the free reagent in r²SCAN+rVV10 put 16 of 22 like pairs (73%) in the measured order, where the mark was 75% and chance gives 50%. No other reagent or sort of surface was tested. Si(CH₃)₄, which doesn't react, lay above SiCl₄ on 5 of the 5 fluorides that have both values, where the mark was 5 of 6. No single step's measured barrier was found.", "A search with twice the effort and another seed led DFT to a highest saddle or a product over 0.1 eV lower in 8 of 28 repeated cases (by up to 1.19 eV), and to another sort of outcome in 3. On bare oxides alone, it found a lower one in 4 of 7. A finer k-mesh changed 14 cases' energies by 0.003 eV on average (0.4% of their mean size), and by at most 0.01.", "Molecules and crystals passed our check of the changes between like cases, against measured or tabulated enthalpies, which include the vibrations that these energies lack. r²SCAN+rVV10's mean errors, with their shares of the enthalpies' mean size, were 0.17 eV (5%) for 19 sublimations of halides, 0.10 eV (9%) for 13 gaseous dimers and adducts, 0.31 eV (33%) for 9 gas reactions that each exchange two to four F for Cl (half of it from InF₃ alone) and 0.33 eV (35%) for 4 reactions that form gaseous acetylacetonates. In the first two groups its values mostly lie above the enthalpies. On r²SCAN+rVV10's structures the four shares were 4, 8, 50 and 52% in HSE06-D3(BJ); 11, 10, 39 and 46% in rev-vdW-DF2; 43, 42, 41 and 53% in RPBE; 4, 5, 35 and 24% in ωB97M-V.", "Energies are electronic ones, extrapolated to no smearing, with no zero-point, thermal or entropy terms and no spin–orbit coupling. They hold for this slab and coverage, and the slab's size wasn't varied for this case."], "doubts": ["Some of these results are doubtful; see the notes after them."], "reacting_bonds": {"site_and_mechanism": "Si goes to a bridging F of the same La atom", "bonds_to_form": ["Cl111–La27", "Si109–F98"], "bonds_to_break": ["Si109–Cl111"], "bonds_free_to_break_or_stay": ["F98–La7", "F98–La27"]}, "outcome": "Two saddles were found on the path. The step's largest rise is from the path's end to the products apart.", "values": [{"quantity": "barrier", "definition": "The energy of saddle 2 less that of intermediate 1. It's the path's largest rise from a minimum to a later saddle. Each method takes its own largest such value, among the sound states that it calculated, so in HSE06-D3(BJ) and RPBE it's from the path's start to saddle 1; and in rev-vdW-DF2 it's from the path's start to saddle 2.", "eV": {"r²SCAN+rVV10": 0.26, "HSE06-D3(BJ)": 0.22, "rev-vdW-DF2": 0.29, "RPBE": 0.52, "ωB97M-V": 0.24}, "agreement": "The slab's 4 methods with dispersion span 0.07 eV, or 27% of r²SCAN+rVV10's value.", "zero_point_term_to_add_eV": {"r²SCAN+rVV10": -0.01}}, {"quantity": "saddle's energy from the gas", "definition": "The energy of saddle 2 less that of the reactants apart. It's negative where the saddle lies below the gas's level. Each method takes its own largest such value, among the sound states that it calculated, so in HSE06-D3(BJ) and RPBE it's from the reactants apart to saddle 1.", "eV": {"r²SCAN+rVV10": -0.38, "HSE06-D3(BJ)": -0.49, "rev-vdW-DF2": -0.18, "RPBE": 0.83, "ωB97M-V": -0.44}, "agreement": "The slab's 4 methods with dispersion agree on the sign, and span 0.31 eV, or 82% of r²SCAN+rVV10's value. RPBE, without dispersion, has the opposite sign to r²SCAN+rVV10.", "zero_point_term_to_add_eV": {"r²SCAN+rVV10": 0.03}}, {"quantity": "reverse barrier", "definition": "The energy of saddle 2 less that of the path's end. It's the largest such rise on the way back from the path's end. Each method takes its own largest such value, among the sound states that it calculated, so in HSE06-D3(BJ) and RPBE it's from the path's end to saddle 1.", "eV": {"r²SCAN+rVV10": 0.95, "HSE06-D3(BJ)": 0.94, "rev-vdW-DF2": 0.89, "RPBE": 0.94, "ωB97M-V": 0.97}, "agreement": "The slab's 4 methods with dispersion span 0.08 eV, or 8% of r²SCAN+rVV10's value.", "zero_point_term_to_add_eV": {"r²SCAN+rVV10": 0.0}}, {"quantity": "largest rise", "definition": "Each method's own largest rise from one state to a later one, between the reactants and the products, among the states that it calculated. In r²SCAN+rVV10 it's from the path's end to the products apart.", "eV": {"r²SCAN+rVV10": 0.71, "HSE06-D3(BJ)": 0.77, "rev-vdW-DF2": 0.55, "RPBE": 0.87, "ωB97M-V": 0.74}, "agreement": "The slab's 4 methods with dispersion span 0.22 eV, or 31% of r²SCAN+rVV10's value.", "zero_point_term_to_add_eV": {"r²SCAN+rVV10": -0.02}}, {"quantity": "adsorption energy", "definition": "The energy of intermediate 1 less that of the reactants apart. It's negative where the gas binds. That state is a chemically bound adduct, with Si109–F98 formed. Only places near the reacting sites were searched.", "eV": {"r²SCAN+rVV10": -0.64, "HSE06-D3(BJ)": -0.74, "rev-vdW-DF2": -0.38, "RPBE": 0.87, "ωB97M-V": -0.67}, "agreement": "The slab's 4 methods with dispersion agree on the sign, and span 0.36 eV, or 56% of r²SCAN+rVV10's value. RPBE, without dispersion, has the opposite sign to r²SCAN+rVV10.", "zero_point_term_to_add_eV": {"r²SCAN+rVV10": 0.04}}, {"quantity": "reaction energy", "definition": "The energy of the products apart less that of the reactants apart. It's negative where the step releases energy. The surface after was relaxed from this path's end, and may not be in its lowest form.", "eV": {"r²SCAN+rVV10": -0.62, "HSE06-D3(BJ)": -0.66, "rev-vdW-DF2": -0.52, "RPBE": -0.34, "ωB97M-V": -0.66}, "agreement": "The slab's 4 methods with dispersion agree on the sign, and span 0.14 eV, or 23% of r²SCAN+rVV10's value. RPBE, without dispersion, has the same sign as r²SCAN+rVV10.", "zero_point_term_to_add_eV": {"r²SCAN+rVV10": 0.01}}, {"quantity": "reaction energy before anything leaves", "definition": "The energy of the path's end less that of the reactants apart.", "eV": {"r²SCAN+rVV10": -1.33, "HSE06-D3(BJ)": -1.43, "rev-vdW-DF2": -1.07, "RPBE": -0.11, "ωB97M-V": -1.4}, "agreement": "The slab's 4 methods with dispersion agree on the sign, and span 0.36 eV, or 27% of r²SCAN+rVV10's value. RPBE, without dispersion, has the same sign as r²SCAN+rVV10.", "zero_point_term_to_add_eV": {"r²SCAN+rVV10": 0.04}}, {"quantity": "desorption energy of what leaves", "definition": "The energy of the products apart less that of the path's end. It includes the surface's relaxation afterwards, and no barrier to it was searched for.", "eV": {"r²SCAN+rVV10": 0.71, "HSE06-D3(BJ)": 0.77, "rev-vdW-DF2": 0.55, "RPBE": -0.23, "ωB97M-V": 0.74}, "agreement": "The slab's 4 methods with dispersion agree on the sign, and span 0.22 eV, or 31% of r²SCAN+rVV10's value. RPBE, without dispersion, has the opposite sign to r²SCAN+rVV10.", "zero_point_term_to_add_eV": {"r²SCAN+rVV10": -0.02}}, {"quantity": "reaction energy once the surface has settled", "definition": "The same equation's energy, with the surface after in the lowest form that a separate search found for the ligand on that atom. It was relaxed by DFT, at a cutoff of 570 eV throughout, and no path to it was calculated. This record's doubts don't cover that form.", "eV": {"r²SCAN+rVV10": -0.67, "rev-vdW-DF2": -0.57, "RPBE": -0.38, "HSE06-D3(BJ)": -0.72, "ωB97M-V": -0.72}, "agreement": "The slab's 4 methods with dispersion agree on the sign, and span 0.15 eV, or 22% of r²SCAN+rVV10's value. RPBE, without dispersion, has the same sign as r²SCAN+rVV10."}], "rate_constants": {"about": "log₁₀ of rates in s⁻¹ over one saddle at one site, by harmonic transition-state theory. Each takes its method's energies, and r²SCAN+rVV10's quantum vibrations of the atoms that the zero-point terms cover, with those under 50 cm⁻¹ raised to that. The spread is that of the methods with dispersion. It isn't the whole error, since tunnelling, other paths, anharmonic motion and the other atoms' entropy are left out. None is given where a barrier is too low for the theory, or from a molecule that the method binds by under 3kT. They haven't been checked against measurements, and aren't rates of growth or etching.", "tables": [{"of": "From the gas over saddle 2. It's for a free site and an ideal gas at 1 Torr, and holds while adsorbed molecules mostly desorb again. None is given where they would mostly fill the site. In HSE06-D3(BJ) and RPBE another of the path's rises is larger, so there the step can be slower than this.", "rates": [{"celsius": 150, "log10_per_second": {"r²SCAN+rVV10": 4.2, "HSE06-D3(BJ)": null, "rev-vdW-DF2": 1.9, "RPBE": -9.7, "ωB97M-V": null}}, {"celsius": 250, "log10_per_second": {"r²SCAN+rVV10": 3.6, "HSE06-D3(BJ)": null, "rev-vdW-DF2": 1.6, "RPBE": -7.7, "ωB97M-V": 4.1}}, {"celsius": 350, "log10_per_second": {"r²SCAN+rVV10": 3.1, "HSE06-D3(BJ)": 4.4, "rev-vdW-DF2": 1.5, "RPBE": -6.3, "ωB97M-V": 3.6}, "spread_in_decades": 2.9}]}, {"of": "From intermediate 1 over saddle 2. The molecule can desorb instead, so this doesn't rank gases by how readily they react. Another stretch of the step rises by more than this barrier, so the whole step can be slower. In rev-vdW-DF2 another of the path's rises is larger, so there the step can be slower than this.", "rates": [{"celsius": 150, "log10_per_second": {"r²SCAN+rVV10": 9.8, "HSE06-D3(BJ)": 10.5, "rev-vdW-DF2": 10.5, "RPBE": null, "ωB97M-V": 10.0}, "spread_in_decades": 0.7}, {"celsius": 250, "log10_per_second": {"r²SCAN+rVV10": 10.4, "HSE06-D3(BJ)": 11.0, "rev-vdW-DF2": 10.9, "RPBE": null, "ωB97M-V": 10.6}, "spread_in_decades": 0.6}, {"celsius": 350, "log10_per_second": {"r²SCAN+rVV10": 10.8, "HSE06-D3(BJ)": 11.3, "rev-vdW-DF2": 11.2, "RPBE": null, "ωB97M-V": 11.0}, "spread_in_decades": 0.5}]}, {"of": "Backwards from the path's end over saddle 2. The molecule can desorb instead, so this doesn't rank gases by how readily they react. In HSE06-D3(BJ) another of the path's rises is larger, so there the step can be slower than this.", "rates": [{"celsius": 150, "log10_per_second": {"r²SCAN+rVV10": 1.0, "HSE06-D3(BJ)": 1.7, "rev-vdW-DF2": 1.7, "RPBE": null, "ωB97M-V": 0.8}, "spread_in_decades": 0.9}, {"celsius": 250, "log10_per_second": {"r²SCAN+rVV10": 3.2, "HSE06-D3(BJ)": 3.7, "rev-vdW-DF2": 3.7, "RPBE": null, "ωB97M-V": 3.0}, "spread_in_decades": 0.7}, {"celsius": 350, "log10_per_second": {"r²SCAN+rVV10": 4.6, "HSE06-D3(BJ)": 5.1, "rev-vdW-DF2": 5.1, "RPBE": null, "ωB97M-V": 4.5}, "spread_in_decades": 0.6}]}]}, "states": {"about": "All of these are r²SCAN+rVV10's, unless a key names another method. An atom's number is its place in the cell, and a bonded neighbour is any atom within about 1.3 times the sum of the covalent radii, which at a saddle can be a mere contact. Energies count from the surface before the step, with any arriving gas far away. An imaginary wavenumber is from DFT's curvature along a direction that the optimiser's model gave, so its size is a lower limit. Stiff vibrations are the harmonic ones above 1300 cm⁻¹, of the atoms around the reacting bonds alone. A slab's gap and edges are those of the whole thin slab at its k-points, surface states and underside included, so they aren't the material's own. Where a molecule has no bound empty level, its LUMO is a state of its box. The dipole is the whole cell's, and is positive where its positive end is on top.", "in_order": [{"state": "the surface before the step", "is": "a minimum", "lengths_Å": {"F98–La7": 2.42, "F98–La27": 2.37}, "bonded_neighbours_Å": {"La7": "9 F at 2.37 to 2.97", "La27": "9 F at 2.37 to 2.97", "F98": "La27 2.37, La7 2.42"}, "bader_charges_e": {"La7": 2.39, "La27": 2.39, "F98": -0.79}, "gap_eV": {"r²SCAN+rVV10": 6.93, "HSE06-D3(BJ)": 9.03}, "band_edges_from_the_vacuum_eV": {"r²SCAN+rVV10": {"highest_filled": -8.97, "lowest_empty": -2.04}, "HSE06-D3(BJ)": {"highest_filled": -10.03, "lowest_empty": -1.0}}, "dipole_e_Å": 0.01}, {"state": "the arriving gas", "is": "a molecule of SiCH₃Cl₃", "lengths_Å": {"Si109–Cl111": 2.04}, "stiff_vibrations_per_cm": [1443, 1444, 3043, 3127, 3128], "bonded_neighbours_Å": {"Si109": "C113 1.84, Cl111 2.04, Cl110 2.04, Cl112 2.04", "Cl111": "Si109 2.04"}, "bader_charges_e": {"Si109": 2.99, "Cl111": -0.78}, "homo_lumo_gap_eV": {"r²SCAN+rVV10": 7.48, "HSE06-D3(BJ)": 8.03}}, {"state": "the path's start", "is": "a minimum", "energy_eV": -0.6, "lengths_Å": {"Cl111–La27": 4.83, "Si109–F98": 3.09, "Si109–Cl111": 2.03, "F98–La7": 2.42, "F98–La27": 2.39}, "stiff_vibrations_per_cm": [1443, 1443, 3041, 3126, 3129], "bonded_neighbours_Å": {"La7": "9 F at 2.38 to 2.95", "La27": "9 F at 2.39 to 3.03, Cl110 3.33", "F98": "La27 2.39, La7 2.42", "Si109": "C113 1.84, Cl111 2.03, Cl112 2.05, Cl110 2.06", "Cl111": "Si109 2.03"}, "bader_charges_e": {"La7": 2.39, "La27": 2.38, "F98": -0.8, "Si109": 2.99, "Cl111": -0.76, "sum over the atoms from the gas": 0.04}, "gap_eV": {"r²SCAN+rVV10": 6.57, "HSE06-D3(BJ)": 7.89}, "dipole_e_Å": 0.49, "other_bonds_since_the_reactants": "La19–Cl112 and La27–Cl110 formed"}, {"state": "saddle 1", "is": "a saddle", "energy_eV": -0.42, "lengths_Å": {"Cl111–La27": 5.02, "Si109–F98": 2.25, "Si109–Cl111": 2.08, "F98–La7": 2.55, "F98–La27": 2.52}, "angles_deg": {"Si109–Cl111–La27": 55, "F98–La27–Cl111": 18, "Cl111–Si109–F98": 79, "La7–F98–Si109": 123, "La27–F98–Si109": 123}, "imaginary_wavenumber_per_cm": 139, "stiff_vibrations_per_cm": [1447, 1448, 3034, 3119, 3124], "bonded_neighbours_Å": {"La7": "9 F at 2.40 to 2.92, Cl111 3.25", "La27": "9 F at 2.39 to 2.96, Cl110 3.22", "F98": "Si109 2.25, La27 2.52, La7 2.55", "Si109": "C113 1.86, Cl112 2.07, Cl111 2.08, Cl110 2.09, F98 2.25", "Cl111": "Si109 2.08, La7 3.25"}, "bader_charges_e": {"La7": 2.39, "La27": 2.39, "F98": -0.82, "Si109": 2.98, "Cl111": -0.75}, "gap_eV": {"r²SCAN+rVV10": 6.0, "HSE06-D3(BJ)": 7.13}, "dipole_e_Å": 0.2, "other_bonds_since_the_reactants": "La19–Cl112 and La27–Cl110 formed"}, {"state": "intermediate 1", "is": "a minimum", "energy_eV": -0.64, "lengths_Å": {"Cl111–La27": 5.3, "Si109–F98": 1.69, "Si109–Cl111": 2.24, "F98–La7": 2.63, "F98–La27": 2.65}, "stiff_vibrations_per_cm": [1437, 1445, 3042, 3119, 3157], "bonded_neighbours_Å": {"La7": "9 F at 2.41 to 2.76, Cl111 3.06", "La27": "9 F at 2.41 to 2.89, Cl110 3.02", "F98": "Si109 1.69, La7 2.63, La27 2.65", "Si109": "F98 1.69, C113 1.85, Cl112 2.08, Cl111 2.24, Cl110 2.26", "Cl111": "Si109 2.24, La7 3.06"}, "bader_charges_e": {"La7": 2.38, "La27": 2.38, "F98": -0.89, "Si109": 3.01, "Cl111": -0.75}, "gap_eV": {"r²SCAN+rVV10": 5.46, "HSE06-D3(BJ)": 7.18}, "dipole_e_Å": -0.07, "other_bonds_since_the_reactants": "La7–Cl111, La19–Cl112 and La27–Cl110 formed"}, {"state": "saddle 2", "is": "a saddle", "energy_eV": -0.38, "lengths_Å": {"Cl111–La27": 5.23, "Si109–F98": 1.62, "Si109–Cl111": 3.15, "F98–La7": 3.28, "F98–La27": 2.61}, "angles_deg": {"Si109–Cl111–La27": 48, "F98–La27–Cl111": 20, "Cl111–Si109–F98": 66, "La7–F98–Si109": 133, "La27–F98–Si109": 134}, "imaginary_wavenumber_per_cm": 26, "stiff_vibrations_per_cm": [1431, 1435, 3043, 3119, 3161], "bonded_neighbours_Å": {"La7": "8 F at 2.38 to 2.86, Cl111 2.73", "La27": "9 F at 2.37 to 2.67", "F98": "Si109 1.62, La27 2.61", "Si109": "F98 1.62, C113 1.83, Cl112 2.05, Cl110 2.05", "Cl111": "La7 2.73"}, "bader_charges_e": {"La7": 2.34, "La27": 2.39, "F98": -0.89, "Si109": 3.07, "Cl111": -0.73}, "gap_eV": {"r²SCAN+rVV10": 4.58, "HSE06-D3(BJ)": 6.31}, "dipole_e_Å": 0.08, "other_bonds_since_the_reactants": "La14–F96, La16–F92, La19–Cl112 and La22–F95 formed, and La7–F92, La14–F55, La16–F57 and La22–F56 parted"}, {"state": "the path's end", "is": "a minimum", "energy_eV": -1.33, "lengths_Å": {"Cl111–La27": 3.12, "Si109–F98": 1.6, "Si109–Cl111": 4.0, "F98–La7": 5.61, "F98–La27": 2.67}, "stiff_vibrations_per_cm": [1442, 1444, 3041, 3123, 3133], "bonded_neighbours_Å": {"La7": "8 F at 2.41 to 2.85, Cl111 2.94", "La27": "9 F at 2.39 to 2.78, Cl111 3.12", "F98": "Si109 1.60, La27 2.67", "Si109": "F98 1.60, C113 1.83, Cl110 2.03, Cl112 2.04", "Cl111": "La7 2.94, La19 3.11, La27 3.12"}, "bader_charges_e": {"La7": 2.37, "La27": 2.38, "F98": -0.88, "Si109": 3.1, "Cl111": -0.75}, "gap_eV": {"r²SCAN+rVV10": 5.98, "HSE06-D3(BJ)": 7.56}, "dipole_e_Å": 0.27, "other_bonds_since_the_reactants": "La7–Cl111, La19–Cl111 and La22–Cl112 formed, and La3–F33, La7–F65 and La19–F64 parted"}, {"state": "the surface after the step", "is": "a minimum", "lengths_Å": {"Cl111–La27": 3.05}, "bonded_neighbours_Å": {"La7": "8 F at 2.41 to 2.85, Cl111 2.93", "La27": "8 F at 2.37 to 2.79, Cl111 3.05", "Cl111": "La7 2.93, La27 3.05, La19 3.12"}, "bader_charges_e": {"La7": 2.37, "La27": 2.38, "Cl111": -0.75}, "gap_eV": {"r²SCAN+rVV10": 5.89, "HSE06-D3(BJ)": 7.64}, "band_edges_from_the_vacuum_eV": {"r²SCAN+rVV10": {"highest_filled": -8.18, "lowest_empty": -2.29}, "HSE06-D3(BJ)": {"highest_filled": -8.83, "lowest_empty": -1.19}}, "dipole_e_Å": -0.15, "other_bonds_since_the_reactants": "La7–Cl111 and La19–Cl111 formed, and La3–F33, La7–F65 and La19–F64 parted"}, {"state": "the leaving gas", "is": "a molecule of SiCH₃Cl₂F", "lengths_Å": {"Si109–F98": 1.58}, "stiff_vibrations_per_cm": [1443, 1446, 3040, 3125, 3131], "bonded_neighbours_Å": {"F98": "Si109 1.58", "Si109": "F98 1.58, C113 1.83, Cl110 2.03, Cl112 2.03"}, "bader_charges_e": {"F98": -0.87, "Si109": 3.1}, "homo_lumo_gap_eV": {"r²SCAN+rVV10": 7.93, "HSE06-D3(BJ)": 8.3}}]}, "structures": {"about": "Positions in Å of the reacting groups and the atoms that hold them, with the vacuum along +z. The minima and saddles are r²SCAN+rVV10's. The slab is periodic in its plane, so two bonded atoms may be printed a cell apart.", "the path's start": "La7 6.13 -1.10 14.46; La19 8.36 2.38 14.50; La22 6.13 6.07 14.47; La27 4.07 2.29 14.49; F98 5.71 0.98 15.62; Si109 5.93 1.74 18.60; Cl110 4.57 2.99 17.70; Cl111 5.38 -0.20 18.41; Cl112 7.79 2.04 17.78; C113 6.02 2.20 20.38; H114 6.31 3.24 20.49; H115 5.05 2.05 20.86; H116 6.76 1.58 20.89", "saddle 1": "La7 6.13 -1.14 14.50; La19 8.37 2.39 14.48; La22 6.13 6.05 14.47; La27 4.05 2.31 14.50; F98 5.78 1.02 15.80; Si109 6.01 1.17 18.03; Cl110 4.28 2.29 17.71; Cl111 6.18 -0.88 17.74; Cl112 7.73 2.22 17.54; C113 6.06 1.22 19.89; H114 6.04 2.26 20.24; H115 5.19 0.71 20.30; H116 6.96 0.73 20.26", "saddle 2": "La7 6.19 -1.31 14.54; La19 8.28 2.49 14.47; La22 6.17 5.87 14.49; La27 3.96 2.28 14.44; F98 5.23 1.18 16.43; Si109 5.68 1.68 17.91; Cl110 4.65 3.45 18.00; Cl111 6.60 -1.25 17.24; Cl112 7.67 2.13 17.73; C113 5.20 0.67 19.35; H114 4.98 1.33 20.19; H115 4.29 0.12 19.09; H116 5.97 -0.05 19.61", "the path's end": "La7 6.16 -1.33 14.48; La19 8.24 2.45 14.50; La22 6.06 6.08 14.49; La27 4.10 2.33 14.47; F98 4.04 3.22 16.99; Si109 4.55 4.04 18.27; Cl110 3.09 5.37 18.73; Cl111 6.20 0.96 16.32; Cl112 6.28 5.01 17.80; C113 4.84 2.83 19.61; H114 5.20 3.33 20.51; H115 3.92 2.30 19.84; H116 5.59 2.11 19.28"}, "notes_on_the_results": {"doubts": ["By saddle 2, La22–F56 parted too. The equation doesn't show that, and the energies include it."]}, "run_times": ["search for a molecule's low forms with the learned potential OrbMol-v2, 2 runs (8 atoms): 15 to 17 s each on 8 vCPUs (AMD EPYC, Intel Xeon).", "search for the step's paths with the learned potential PET-MAD and D3(BJ) (116 atoms): 7,744 s on 16 vCPUs (AMD EPYC).", "r²SCAN+rVV10 relaxation, with the learned potential PET-MAD choosing the steps, 12 runs (108 to 116 atoms): 36 to 197 s each on 16 vCPUs (AMD EPYC, Intel Xeon).", "r²SCAN+rVV10 single point, with a search for lower electronic states, 17 runs (108 to 116 atoms): 60 to 231 s each on 16 vCPUs (AMD EPYC, Intel Xeon, Intel Xeon 6975P-C).", "r²SCAN+rVV10 relaxation of a molecule in the DFT code, with the learned potential PET-MAD choosing the steps, 3 runs (8 atoms): 33 to 61 s each on 8 vCPUs (AMD EPYC, Intel Xeon).", "r²SCAN+rVV10 single point of a molecule in the DFT code, with a search for lower electronic states, 5 runs (8 atoms): 56 to 87 s each on 8 vCPUs (AMD EPYC, Intel Xeon).", "r²SCAN+rVV10 search for saddles and their ends in the DFT code, with the learned potential PET-MAD choosing the steps (116 atoms): 6,124 s on 16 vCPUs (Intel Xeon).", "rev-vdW-DF2 single point of a molecule in the DFT code, with a search for lower electronic states, 4 runs (8 atoms): 50 to 74 s each on 8 vCPUs (AMD EPYC, Intel Xeon).", "RPBE single point of a molecule in the DFT code, with a search for lower electronic states, 4 runs (8 atoms): 22 to 39 s each on 8 vCPUs (AMD EPYC, Intel Xeon).", "HSE06-D3(BJ) single point of a molecule in the DFT code, with a search for lower electronic states, 4 runs (8 atoms): 34 to 56 s each on 8 vCPUs (AMD EPYC, Intel Xeon).", "ωB97M-V single point of a molecule in the DFT code, with a search for lower electronic states, 2 runs (8 atoms): 229 to 302 s each on 8 vCPUs (AMD EPYC, Intel Xeon).", "rev-vdW-DF2 single point, with a search for lower electronic states, 3 runs (108 atoms): 46 to 99 s each on 16 vCPUs (AMD EPYC).", "RPBE single point, with a search for lower electronic states, 3 runs (108 atoms): 44 to 88 s each on 16 vCPUs (AMD EPYC).", "HSE06-D3(BJ) single point, with a search for lower electronic states, 2 runs (108 atoms): 15 to 19 s each on one H200.", "ωB97M-V single point, with a search for lower electronic states, 3 runs (108 atoms): 28 to 39 s each on one H200.", "rev-vdW-DF2 single points on 6 structures in the DFT code, with a search for lower electronic states (116 atoms): 559 s on 16 vCPUs (Intel Xeon).", "RPBE single points on 6 structures in the DFT code, with a search for lower electronic states (116 atoms): 430 s on 16 vCPUs (Intel Xeon).", "HSE06-D3(BJ) single points on 6 structures in the DFT code, with a search for lower electronic states (116 atoms): 117 s on one H100.", "ωB97M-V single points on 6 structures in the DFT code, with a search for lower electronic states (116 atoms): 227 s on one H100.", "r²SCAN+rVV10 force constants by finite differences in the DFT code, 7 runs (108 to 116 atoms): 241 to 2,233 s each on 16 vCPUs (AMD EPYC, Intel Xeon).", "r²SCAN+rVV10 force constants by finite differences in the DFT code, 2 runs (8 atoms): 338 to 568 s each on 8 vCPUs (Intel Xeon).", "search for bound states with the learned potential PET-MAD and D3(BJ) (116 atoms): 393 s on 16 vCPUs (Intel Xeon).", "HSE06-D3(BJ) single point, with a search for lower electronic states (108 atoms): 15 s on one H100.", "search for low forms with the learned potential PET-MAD and D3(BJ) (108 atoms): 1,321 s on 16 vCPUs (AMD EPYC).", "r²SCAN+rVV10 relaxation of a molecule in the DFT code, with the learned potential OrbMol-v2 choosing the steps, 2 runs (8 atoms): 35 to 36 s each on 16 vCPUs (AMD EPYC).", "a run of the DFT code that needed more memory, 2 runs (8 atoms): 96 to 100 s each on 8 vCPUs (AMD EPYC).", "ωB97M-V single point of a molecule in the DFT code, with a search for lower electronic states, 2 runs (8 atoms): 15 to 22 s each on one H200."]}